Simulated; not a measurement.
{"material": "amorphous Al₅₂Si₂₄Ta₂₄ oxide", "family": "silicate, aluminate and oxynitride glasses", "design": {"Al": 52, "Mg": 0, "Sr": 0, "La": 0, "Y": 0, "Sc": 0, "Ta": 24, "Ti": 0, "nitrogen": 0}, "nominal_atomic_percent": {"Al": 18.18, "Si": 8.39, "Ta": 8.39, "O": 65.03}, "method": "A learned potential (a NEP fitted to r²SCAN) cooled 16 melts of about 399 atoms from 3416 K at 7 K/ps in LAMMPS. Anions were kept from pairing in the melts, and any percentage of N in the name is of the anions. The densities and neighbours are the potential's, at 300 K, over the 16 that stayed amorphous. The mean coordination counts the anions around a cation, which lie within 2.4 Å of Al, 2.1 Å of Si and 2.6 Å of Ta. The neighbours are counted in the same way. The rest are means over small cells, which the potential quenched faster. r²SCAN in the DFT code relaxed the atoms without spin, in a cell whose volume the potential had set, and HSE06 was run on the result. A gap lies between a cell's highest filled and lowest empty levels at Γ, so tail and defect states count. The formation energy is from the elements' crystals and O₂ and N₂ molecules, with no correction. The quench is many orders of magnitude faster than any real melt's, and the glass has no hydrogen or pores, so a deposited film may be denser or lighter. This composition may crystallise or unmix when it is really melted.", "check_against_measurements": {"summary": "This method's density was compared with 56 measurements on bulk silicate, aluminate and oxynitride glasses, of which 23 were new after the potential's last refit. It was 4% low on average and 11% low at worst, in the only glass with Ta, and a change between two glasses was off by 3.7% (root mean square). Only one glass had Ti, and every one with nitrogen also had Mg, Sr, Sc, Y or La. The number density is the same quantity over the known mean mass, so it has the same errors. No deposited film was compared, and nor was any gap, formation energy or coordination number.", "properties": {"density": {"bar": "met", "least_change_taken_as_resolved": "8%"}, "number density": {"bar": "met", "least_change_taken_as_resolved": "8%"}}}, "density_g_per_cm3": {"mean": 3.972, "standard_error": 0.022}, "atoms_per_nm3": {"mean": 72.795, "standard_error": 0.38}, "mean_coordination": {"mean": 4.503, "standard_error": 0.013}, "formation_energy_ev_per_atom": {"mean": -3.012, "standard_error": 0.006}, "r2scan_gap_ev": {"mean": 3.913, "standard_error": 0.085}, "hse06_gap_ev": {"mean": 5.077, "standard_error": 0.085}, "each_glass_density_g_per_cm3": [4.068, 3.918, 3.913, 3.906, 3.983, 4.026, 3.814, 3.946, 4.067, 3.893, 3.97, 3.839, 3.987, 4.087, 4.073, 4.062], "neighbours": {"Al": {"O": {"number": 4.362, "distance_angstrom": 1.812}}, "Si": {"O": {"number": 4.013, "distance_angstrom": 1.632}}, "Ta": {"O": {"number": 5.299, "distance_angstrom": 1.979}}}, "small_cells": {"asked": 6, "relaxed": 6, "with_hse06": 6, "whose_relaxation_ended_early": 0, "with_crystalline_order": 0}, "run_times": ["a learned potential's quench at 7 K/ps in LAMMPS, 4 melts to a run, 4 runs (398 to 400 atoms): 2,539 to 4,233 s each on 4 vCPUs (AMD EPYC, Intel Xeon).", "a learned potential's quench of 6 small cells in LAMMPS (83 atoms): 200 s on 4 vCPUs (AMD EPYC).", "r²SCAN relaxation, 6 runs (80 to 83 atoms): 29 to 64 s each on 16 vCPUs (AMD EPYC).", "r²SCAN single point, 6 runs (80 to 83 atoms): 6 to 12 s each on 16 vCPUs (AMD EPYC).", "HSE06 single point, 6 runs (80 to 83 atoms): 14 to 22 s each on 16 vCPUs (AMD EPYC)."]}